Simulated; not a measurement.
{"formula": "BaCu3Sb2", "space_group": "C2/m", "property": "optical response and colour of a metal", "method": {"name": "r²SCAN", "program": "dft", "known_error": "In our tests on 21 metals, its reflectance near 633 nm missed the measured one by 4 percentage points in the median, but by 19 to 28 in copper, TiN and AuAl₂, and in an earlier test by 38 in VN."}, "notes": ["The spectrum is that of independent particles, without local fields or spin–orbit coupling. The free electrons' damping isn't calculated, but taken as 0.1 eV. The transitions between bands are smeared by 0.1 eV, and their lifetimes, which would smooth peaks and dips, are left out.", "A reflectance is a flat surface's at normal incidence, and the colour is that of its mirror reflection in daylight. They and ε are means over polarisations. The film is free-standing and has that mean ε, and the sunlight is AM1.5G. The sphere is far smaller than the wavelength, and a value for a range is a mean over photon energy.", "r²SCAN puts the filled d bands of Cu too high, so any transitions from them begin too low, in a true metal by some tenths of an eV.", "The lowest plasmon is taken as the first energy at which ε₁ rises through zero with an ε₂ under 2, or under 5 if that zero is sharp. The strongest peak of energy loss can lie far higher. Over 8 eV ε₁ often grazes zero, so the plasmon can be many eV wide, and another zero could have counted. Its energy hasn't been tested against measurement."], "values": {"unscreened_plasma_energy_of_free_electrons_eV": 3.08, "least_unscreened_plasma_energy_over_polarisations_eV": 1.96, "polarisation_of_plasmon_and_onset": "in the direction in which the crystal conducts best", "lowest_plasmon_eV": 12.63, "interband_onset_eV": null, "reflectance_percent": {"450 nm": 44, "550 nm": 41, "633 nm": 43, "650 nm": 43}, "permittivity_at_633_nm": {"ε1": 7.4, "ε2": 13}, "interband_ε2": {"0.5 eV": 23, "0.75 eV": 23, "1 eV": 17, "1.25 eV": 12, "1.5 eV": 14, "2 eV": 14, "3 eV": 14, "5 eV": 7.2}, "colour_CIELAB": {"L*": 71, "a*": 3, "b*": -2, "C*": 4}, "sunlight_absorbed_by_an_opaque_piece_percent": 54, "daylight_through_a_10_nm_film_percent": 32, "width_of_hyperbolic_range_eV": 0.0, "absorption_of_a_small_sphere_in_water_um2_per_um3": {"400 to 700 nm": 14, "700 to 1350 nm": 7.2}, "mean_interband_ε2_from_800_to_2500_nm": 17}, "structure": {"cell": {"a": 16.476, "b": 4.359, "c": 8.171, "beta": 113.54}, "sites": [["Ba", "4i", 0.1463, 0, 0.0734], ["Cu", "4i", 0.0316, 0, 0.3897], ["Cu", "4i", 0.3049, 0, 0.5337], ["Cu", "4i", 0.4181, 0, 0.3981], ["Sb", "4i", 0.1866, 0, 0.6694], ["Sb", "4i", 0.4768, 0, 0.7808]], "relaxed_in": "r²SCAN", "starting_structure": "a calculated one from the Alexandria database"}, "ground_state": {"method": "r²SCAN", "program": "dft", "energy_above_hull_meV_per_atom": 44, "magnetic_order": "none"}, "notes_on_the_results": {"notes": ["The free electrons' plasma energy is 3.08 eV (4.0 along b, 2.9 at 4° from c and 2.0 nearly perpendicular to the bc plane). The plasmon is given for light polarised in the direction in which the crystal conducts best. That polarisation's ε₁ first rises through zero at 1.10 eV, but with an ε₂ of 8.3 that is too damped to count as a plasmon. The lowest zero that is sharp, or has little loss, is the plasmon at 12.63 eV.", "For light polarised in the direction in which the crystal conducts best, the ε₂ of the transitions between bands is already over 1 at 0.3 eV, the lowest energy that is looked at, so no onset is given. A clear window, in which it stays under 1 just above the plasmon, is looked for only where the plasmon lies under 5 eV.", "At 633 nm, depending on the polarisation, the reflectance runs from 40 to 44%, a contrast of 4 points.", "The absorption of a small sphere of it in water has no strong, clear peak between 0.5 and 5 eV, but rises to 70 μm² per μm³ by 5 eV. The sphere's plasmon needs ε₁ near −3.5 and a small ε₂.", "From 0.37 eV to 1.31 eV, ε₁ is negative for one polarisation and positive for another, and that is the widest of several such stretches. But to count as hyperbolic it has to be larger in size than ε₂ in both, and no such range is 0.05 eV wide. Within that stretch it comes nearest at 0.63 eV, where ε is −31 + 19i along b and 16 + 20i nearly perpendicular to the bc plane."]}, "run_times": {"this_property": ["r²SCAN single point with independent-particle optics (12 atoms, 240 k-points, 184 bands, k·p interpolation between the k-points): 46 s on 16 vCPUs (AMD EPYC)."]}}